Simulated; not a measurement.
{"reaction": "Pt(iPr-amd)2 → Pt(iPr-amd) + iPr-amd", "what": "Loss of iPr-amd from bis(N,N'-diisopropylacetamidinato)platinum as a radical, in the gas", "ligands": {"iPr-amd": "N,N'-diisopropylacetamidinato"}, "about": "Each species is calculated as one uncharged molecule in vacuum, in its lowest form found, whatever its form in a real solid, liquid or vapour. Molecules are chosen to fill series, and some have never been made.", "series": ["Loss of iPr-amd from M(iPr-amd)2 as a radical, in the gas", "Loss of X from PtX2 as a radical, in the gas"], "method": {"program": "The DFT code, in Gaussian basis sets, with all electrons and scalar relativity (X2C).", "structures": "Shapes, conformers and spins were searched with the learned potential OrbMol-v2. The lowest few of each spin were then relaxed in PBE0-D3(BJ), which also gave the harmonic vibrations. That used x2c-TZVPPall on C and H, and the energies' basis on other atoms.", "energies": "Single points on those structures, each with a search for lower electronic states, in x2c-TZVPPall (quadruple zeta from K on) with added diffuse functions, and with no counterpoise correction. Open shells are unrestricted, and so is a singlet where that lowers it. Each species has the spin that is lowest in ωB97M-V, which is the main method. ωB97M(2) is a double hybrid. Its second-order term can fail badly for a partly filled d shell, above all in the first row.", "thermal_terms": "An ideal gas at 1 bar, of rigid rotors with PBE0-D3(BJ)'s unscaled harmonic vibrations. The entropy of modes under about 100 cm⁻¹ is damped by Grimme's formula. Only one conformer counts, so entropies and free energies of floppy molecules are rough. All the methods share these terms, and the spin–orbit shift.", "charges_and_bond_orders": "Intrinsic charges and spin populations come from the DFT code's own form of intrinsic atomic orbitals, and bond orders are Wiberg–Mayer indices in similar orbitals.", "spin_orbit_coupling": "Its shift is that of self-consistent two-component PBE0, in a triple-zeta basis with spin–orbit core potentials on heavy atoms. A light degenerate radical has its first-order lowering instead, and a free F, Cl or Br atom has its hydride's shift plus that lowering (an atom's from the DFT code's built-in PBE atom)."}, "check_against_measurements": "This reaction counts as unchecked, as the check had too few cases like it. On 30 measured transition metals' bond enthalpies (nearly all to F, Cl or methyl, and none of them to Zr or Hf), ωB97M-V is off by a mean of 18 kJ/mol (4.8%), and passes the marks that were set beforehand.", "check_of_the_search": "Of 139 random reactions that were searched again, with 2.5 times the effort and other random starts, 0 of 263 species and 2 of 32 saddles came out over 4 kJ/mol lower. The largest fall in a barrier was 41 kJ/mol (13%). The reaction enthalpies moved by a mean of 0.1 kJ/mol (0.04%). That leaves out 1 whose repeat hadn't ended.", "products_less_reactants": {"enthalpy_at_298_K_kJ_per_mol": {"ωB97M-V": 439.8, "PBE0-D3(BJ)": 441.3, "r²SCAN-D4": 428.7, "ωB97M(2)": 467.7}, "agreement": "The 4 values agree on its sign. They span 39 kJ/mol, or 9% of ωB97M-V's.", "its_parts_kJ_per_mol": {"ωB97M-V electronic energy": 457.6, "spin–orbit shift": -2.5, "PBE0-D3(BJ) zero-point energy": -17.1, "heating to 298 K": 1.8}, "PBE0-D3(BJ)_entropy_at_298_K_J_per_mol_K": 242, "ωB97M-V_Gibbs_energy_at_1_bar_kJ_per_mol": {"298 K": 368, "500 K": 318, "700 K": 270}, "D3(BJ)_dispersion's_part_of_PBE0's_value_kJ_per_mol": 38.3}, "the_broken_bond_in_PBE0-D3(BJ)": {"ligand": "iPr-amd", "binds": "by 2 of its 2 possible donor atoms", "distances_Å": {"Pt–N": [2.032, 2.067]}, "sum_of_those_bonds'_orders": 0.94, "ligand's_intrinsic_charge_e": -0.31, "ligand's_Bader_charge_e": -0.36, "electronic_energy_to_part_the_unrelaxed_fragments_kJ_per_mol": 529, "their_relaxation_afterwards_kJ_per_mol": {"the rest": -22, "the ligand": -48}}, "ceilings_on_the_rate": {"method": "A rough ceiling, as no path was searched: the equilibrium constant, times the rate at which the two products would rejoin if every collision of hard spheres 5 Å across did so, and at most kT/h. A barrier to rejoining, a change of spin or the need to line up makes the real rate lower, perhaps by powers of ten. It's the forward rate alone, in the high-pressure limit, so a small molecule at a reactor's pressure can be far slower, and a surface far faster. The rates aren't checked against measurements, and an error of 10 kJ/mol changes one 8-fold at 300 °C. The methods share their entropies, whose error can be tenfold too, and isn't in the spread.", "200 °C": {"log10_of_the_rate_per_s": {"ωB97M-V": -26.3, "PBE0-D3(BJ)": -26.5, "r²SCAN-D4": -25.1, "ωB97M(2)": -29.4}, "spread_across_methods_in_powers_of_ten": 4.3, "in_ωB97M-V": {"set_by": "the products' parting", "ΔH_kJ_per_mol": 438, "log10_of_the_prefactor_of_exp(−ΔH/RT)_per_s": 22.1}}, "300 °C": {"log10_of_the_rate_per_s": {"ωB97M-V": -17.9, "PBE0-D3(BJ)": -18.0, "r²SCAN-D4": -16.9, "ωB97M(2)": -20.4}, "spread_across_methods_in_powers_of_ten": 3.6, "in_ωB97M-V": {"set_by": "the products' parting", "ΔH_kJ_per_mol": 437, "log10_of_the_prefactor_of_exp(−ΔH/RT)_per_s": 22.0}}, "400 °C": {"log10_of_the_rate_per_s": {"ωB97M-V": -12.0, "PBE0-D3(BJ)": -12.1, "r²SCAN-D4": -11.1, "ωB97M(2)": -14.1}, "spread_across_methods_in_powers_of_ten": 3.0, "in_ωB97M-V": {"set_by": "the products' parting", "ΔH_kJ_per_mol": 436, "log10_of_the_prefactor_of_exp(−ΔH/RT)_per_s": 21.9}}}, "species": [{"species": "Pt(iPr-amd)2", "name": "bis(N,N'-diisopropylacetamidinato)platinum", "formula": "C16H34N4Pt", "spin": "singlet", "spins_tried": ["singlet", "triplet"], "starts_relaxed": {"by the learned potential": 58, "by DFT, until clearly higher": 4}, "in_PBE0-D3(BJ)": {"bonds_to_the_centre": [{"ligand": "iPr-amd", "count": 2, "binds": "by 2 of its 2 possible donor atoms", "distances_Å": {"Pt–N": [2.031, 2.062]}, "sum_of_those_bonds'_orders": 0.94, "ligand's_intrinsic_charge_e": -0.3}], "angles_degrees": {"N–Pt–N": [63, 115, 119, 177]}, "centre's_charge_e": {"intrinsic": 0.61, "Bader": 0.71}, "dipole_moment_D": 0.74, "highest_filled_level_eV": -4.71, "orbital_gap_eV": 4.48, "zero_point_energy_kJ_per_mol": 1287.6, "entropy_at_298_K_J_per_mol_K": 746, "strongest_harmonic_infrared_bands_[cm⁻¹,km/mol]": [[1205, 151], [1577, 469], [1607, 204], [1617, 330], [3125, 182]], "atoms_Å": "Pt 0.000 0.000 0.000; C -0.707 3.276 2.043; C -0.887 3.114 0.544; C -2.343 2.878 0.159; N -0.048 2.061 0.030; C 0.678 2.178 -1.069; C 0.986 3.473 -1.749; N 1.046 0.968 -1.447; C 1.932 0.586 -2.520; C 3.366 1.062 -2.309; C 1.392 0.932 -3.904; H -1.006 2.371 2.570; H -1.314 4.103 2.419; H 0.338 3.472 2.284; H -0.571 4.055 0.078; H -2.995 3.641 0.589; H -2.459 2.893 -0.926; H -2.670 1.898 0.508; H 1.767 3.355 -2.492; H 0.096 3.860 -2.251; H 1.310 4.218 -1.022; H 1.966 -0.503 -2.473; H 4.027 0.623 -3.060; H 3.458 2.147 -2.383; H 3.718 0.762 -1.321; H 1.373 2.008 -4.085; H 2.013 0.476 -4.679; H 0.374 0.555 -4.014; C -2.754 -0.011 2.811; C -1.501 -0.870 2.797; C -0.405 -0.305 3.692; N -1.015 -1.062 1.453; C -0.614 -2.235 0.989; C -0.880 -3.554 1.636; N 0.067 -2.027 -0.118; C 0.651 -3.001 -0.996; C 0.143 -2.803 -2.417; C 2.172 -2.953 -0.911; H -3.143 0.089 3.827; H -2.545 0.988 2.430; H -3.527 -0.453 2.182; H -1.780 -1.852 3.197; H 0.430 -1.004 3.763; H -0.017 0.624 3.272; H -0.778 -0.106 4.699; H -0.625 -4.379 0.976; H -0.290 -3.658 2.549; H -1.932 -3.644 1.908; H 0.334 -3.999 -0.672; H 0.612 -3.510 -3.104; H 0.355 -1.790 -2.761; H -0.938 -2.942 -2.456; H 2.534 -1.948 -1.129; H 2.506 -3.209 0.095; H 2.628 -3.649 -1.618"}}, {"species": "Pt(iPr-amd)", "name": "(N,N'-diisopropylacetamidinato)platinum", "formula": "C8H17N2Pt", "spin": "doublet", "⟨S²⟩_in_ωB97M-V": 0.757, "spins_tried": ["doublet", "quartet"], "starts_relaxed": {"by the learned potential": 38, "by DFT, until clearly higher": 3}, "in_PBE0-D3(BJ)": {"bonds_to_the_centre": [{"ligand": "iPr-amd", "count": 1, "binds": "by 2 of its 2 possible donor atoms", "distances_Å": {"Pt–N": [2.021, 2.149]}, "sum_of_those_bonds'_orders": 1.17, "ligand's_intrinsic_charge_e": -0.25}], "angles_degrees": {"N–Pt–N": [63]}, "centre's_charge_e": {"intrinsic": 0.25, "Bader": 0.25}, "centre's_intrinsic_spin_population": 0.71, "dipole_moment_D": 1.97, "highest_filled_level_eV": -4.98, "orbital_gap_eV": 2.96, "zero_point_energy_kJ_per_mol": 637.8, "entropy_at_298_K_J_per_mol_K": 521, "strongest_harmonic_infrared_bands_[cm⁻¹,km/mol]": [[1466, 107], [1539, 293], [1604, 298], [3043, 86], [3123, 133]], "atoms_Å": "Pt 0.000 0.000 0.000; C -1.939 -1.970 2.599; C -2.745 -1.209 1.561; C -3.307 -2.147 0.501; N -1.912 -0.205 0.959; C -2.245 1.008 0.591; C -3.519 1.716 0.914; N -1.279 1.559 -0.137; C -1.100 2.961 -0.411; C -0.458 3.131 -1.776; C -0.277 3.638 0.677; H -1.083 -2.454 2.121; H -2.546 -2.740 3.078; H -1.558 -1.294 3.366; H -3.585 -0.725 2.077; H -3.920 -2.930 0.953; H -3.918 -1.600 -0.219; H -2.488 -2.619 -0.046; H -3.988 2.085 0.001; H -4.221 1.060 1.423; H -3.322 2.576 1.557; H -2.095 3.426 -0.439; H -0.315 4.188 -2.011; H 0.518 2.639 -1.786; H -1.072 2.676 -2.553; H 0.705 3.163 0.740; H -0.138 4.700 0.463; H -0.758 3.540 1.652"}}, {"species": "iPr-amd", "name": "the neutral radical of the N,N'-diisopropylacetamidinato ligand", "formula": "C8H17N2", "smiles": "CC([N]C(C)C)=NC(C)C", "spin": "doublet", "⟨S²⟩_in_ωB97M-V": 0.785}], "run_times": ["search over shapes, conformers and spins, with the learned potential OrbMol-v2, 3 runs (27 to 55 atoms): 84 to 1,554 s each on 4 vCPUs (AMD EPYC, Intel Xeon).", "PBE0-D3(BJ) relaxations and vibrations, in the DFT code (55 atoms): 2,013 s on 32 vCPUs (AMD EPYC).", "single points in four functionals, with PBE0's charges and bond orders, in the DFT code (55 atoms): 697 s on 32 vCPUs (AMD EPYC).", "PBE0-D3(BJ) relaxations and vibrations, in the DFT code (28 atoms): 1,375 s on 16 vCPUs (AMD EPYC).", "single points in four functionals, with PBE0's charges and bond orders, in the DFT code (28 atoms): 1,167 s on 16 vCPUs (Intel Xeon).", "PBE0-D3(BJ) relaxations and vibrations, in the DFT code (27 atoms): 157 s on 8 vCPUs (AMD EPYC).", "single points in four functionals, with PBE0's charges and bond orders, in the DFT code (27 atoms): 99 s on 8 vCPUs (AMD EPYC).", "PBE0 single points without and with spin–orbit coupling, in the DFT code (55 atoms): 101 s on 16 vCPUs (AMD EPYC).", "PBE0 single points without and with spin–orbit coupling, in the DFT code, 2 runs (27 to 28 atoms): 185 to 320 s each on 8 vCPUs (AMD EPYC).", "PBE0-D3(BJ) single points of the two unrelaxed fragments, in the DFT code (28 atoms): 55 s on 16 vCPUs (AMD EPYC)."]}